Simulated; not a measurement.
{"formula": "Rb2AlBS4", "space_group": "Fddd", "property": "relaxed structure and formation energy", "method": {"name": "r²SCAN+rVV10", "program": "dft"}, "notes": ["A learned potential took the relaxation's first steps, and DFT finished it. No distortion of lower symmetry was looked for, except any that an order of spins or orbitals brings, so the crystal may be unstable against one.", "The hull is built from a list of measured and predicted phases of these elements, in the same method. Most of those were relaxed by a learned potential and then loosely by DFT, which in a few left the potential's cell as it was.", "Our list of phases has no other structure of this formula, so none was compared.", "The gap in r²SCAN+rVV10 is typically 20 to 30% too narrow, by our tests."], "values": {"formation_energy_eV_per_atom": -1.202, "energy_above_hull_meV_per_atom": 77, "cohesive_energy_eV_per_atom": 4.2, "band_gap_eV": 3.35, "gap_is_direct": false, "least_direct_gap_eV": 3.79, "density_g_per_cm3": 2.73, "volume_Å3_per_atom": 25.65, "magnetic_order": "none", "dimensions_of_bonding": 3, "is_polar": false, "nearest_neighbours_Å": {"B–S": 1.97, "Al–S": 2.22, "Rb–S": 3.34}, "neighbours": {"Rb": "8 S at 3.34 to 3.64 Å", "Al": "4 S at 2.22 Å [AlS₄ tetrahedron, angles 91 to 119°]", "B": "4 S at 1.97 Å", "S": "1 B at 1.97 Å, 1 Al at 2.22 Å (B–S–Al 81°) and 4 Rb at 3.34 to 3.64 Å"}, "shortest_distances_of_other_pairs_Å": {"Rb–Al": 3.9, "Rb–B": 3.9}, "lowest_mixture_of_other_formulas": [{"formula": "RbAlS2", "space_group": "C2/c", "share_of_atoms": 0.5, "formation_energy_eV_per_atom": -1.541, "structure_is_from": "Alexandria"}, {"formula": "RbBS2", "space_group": "R-3c", "share_of_atoms": 0.5, "formation_energy_eV_per_atom": -1.018, "structure_is_from": "the Materials Project"}], "energy_above_that_mixture_meV_per_atom": 77}, "structure": {"origin_choice": 2, "cell": {"a": 5.433, "b": 12.947, "c": 23.336}, "sites": [["Rb", "16g", 0.125, 0.125, 0.3022], ["Al", "8a", 0.125, 0.125, 0.125], ["B", "8b", 0.125, 0.125, 0.625], ["S", "32h", 0.0895, 0.2886, 0.8267]], "relaxed_in": "r²SCAN+rVV10", "before_relaxation": {"source": "a calculated one from the Alexandria database", "space_group": "Fddd", "origin_choice": 2, "cell": {"a": 5.486, "b": 13.505, "c": 23.921}, "sites": [["Rb", "16g", 0.125, 0.125, 0.3028], ["Al", "8a", 0.125, 0.125, 0.125], ["B", "8b", 0.125, 0.125, 0.625], ["S", "32h", 0.0878, 0.2915, 0.8282]]}}, "notes_on_the_results": {"notes": ["Through its 4 S, Al shares edges with 2 B. Through its 4 S, B shares edges with 2 Al. That count leaves out Rb.", "The formation energy is relative to bcc Rb, fcc Al, α-rhombohedral B and orthorhombic S₈.", "No moments survive from a start with parallel spins.", "The band gap is indirect, from Γ to a point near k = (0.38, 1, 1). The least direct gap lies at a point near k = (0.59, 0, 0). Here k is in the reciprocal axes of the conventional cell."], "on_the_method": {"known_error": "On compounds with a large volume per atom in our tests, it missed measured formation enthalpies by 0.06 eV per atom and volumes by 1.7% on average. Its competing phases and elements may have used any of our builds. Put on one zero, their energies agreed within 0.13 meV per atom in nine of ten, but about one magnetic run in fifty ended in another state."}}, "run_times": {"relaxation_and_ground_state": ["The learned potential PET-MAD, first guess at the structure, which DFT may not use (16 atoms): 14 s on 4 vCPUs (AMD EPYC).", "r²SCAN+rVV10 single point (16 atoms, 20 k-points, spin-polarised): 9 s on 4 vCPUs (AMD EPYC).", "r²SCAN+rVV10 single point (16 atoms, 160 k-points): 5 s on 16 vCPUs (AMD EPYC).", "r²SCAN+rVV10 relaxation (16 atoms, 20 k-points, 6 steps): 6 s on 16 vCPUs (AMD EPYC).", "r²SCAN+rVV10 single point with band energies (16 atoms, 20 k-points, bands at 42 k-points): 5 s on 16 vCPUs (AMD EPYC).", "r²SCAN+rVV10 single point with band energies (16 atoms, 20 k-points, bands at 18 k-points): 9 s on 4 vCPUs (AMD EPYC).", "Together these used 6.4 vCPU-minutes."]}}